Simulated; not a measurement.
{"formula": "TlAgAcCl5", "space_group": "C2/c", "property": "relaxed structure and formation energy", "method": {"name": "r²SCAN+rVV10", "program": "our DFT code", "known_error": "On compounds with a large volume per atom in our tests, it missed measured formation enthalpies by 0.06 eV per atom and volumes by 1.7% on average."}, "notes": ["The values with spin–orbit coupling rest on a further run, with no atom moved. All the others leave it out. In our tests on six compounds, our DFT code and VASP differed by 0.01 eV per atom on average in the coupling's effect on the formation energy.", "The hull is built from a list of measured and predicted phases of these elements, in the same method. Most of those were relaxed by a learned potential and then loosely by DFT, which in a few left the potential's cell as it was.", "In our tests the cohesive energies of 22 transition metals missed by 0.4 eV per atom on average, and a compound carries its elements' errors in proportion.", "Without spin–orbit coupling, which lowers free atoms of Tl, Pb, Bi and Po, the cohesive energy is too high.", "A label such as Cl1 counts that element's sites, in the structure's order.", "The formation energy is relative to hcp Tl, fcc Ag, fcc Ac and Cl₂ molecules.", "Our list of phases has no other structure of this formula, so none was compared.", "Actinium has no stable isotope, so this crystal is radioactive.", "r²SCAN+rVV10 puts Cu's and Ag's filled d levels too high, so such a compound's gap is typically 1 to 2 eV too narrow, and can close.", "With spin–orbit coupling a gap in r²SCAN+rVV10 is usually too narrow, so it needn't be nearer the real one than the gap without."], "caution": "Some of these results are doubtful; see the notes after them.", "structure": {"cell": {"a": 8.576, "b": 11.91, "c": 9.998, "beta": 103.25}, "sites": [["Tl", "4e", 0, 0.3895, 0.25], ["Ag", "4e", 0, 0.6545, 0.25], ["Ac", "4a", 0, 0, 0], ["Cl", "4e", 0, 0.1212, 0.25], ["Cl", "8f", 0.1527, 0.1923, 0.6414], ["Cl", "8f", 0.1776, 0.4155, 0.9772]], "relaxed_in": "r²SCAN+rVV10", "before_relaxation": {"source": "a calculated one from the Alexandria database", "space_group": "C2/c", "cell": {"a": 9.129, "b": 12.875, "c": 10.597, "beta": 111.78}, "sites": [["Tl", "4e", 0, 0.3621, 0.25], ["Ag", "4e", 0, 0.6845, 0.25], ["Ac", "4a", 0, 0, 0], ["Cl", "4e", 0, 0.095, 0.25], ["Cl", "8f", 0.1303, 0.194, 0.6261], ["Cl", "8f", 0.1757, 0.4423, 0.9394]]}}, "values": {"formation_energy_eV_per_atom": -1.827, "energy_above_hull_meV_per_atom": 142, "cohesive_energy_eV_per_atom": 3.82, "band_gap_eV": 3.75, "gap_is_direct": false, "least_direct_gap_eV": 3.91, "density_g_per_cm3": 4.79, "volume_Å3_per_atom": 31.06, "magnetic_order": "none", "formation_energy_with_spin_orbit_eV_per_atom": -1.802, "band_gap_with_spin_orbit_eV": 3.59, "least_direct_gap_with_spin_orbit_eV": 3.71, "dimensions_of_bonding": 3, "is_polar": false, "nearest_neighbours_Å": {"Ag–Cl": 2.57, "Ac–Cl": 2.85, "Tl–Cl": 3.08}, "neighbours": {"Tl": "7 Cl at 3.08 to 3.43 Å and 1 Ag at 3.16 Å", "Ag": "4 Cl (2 at 2.57 and 2 at 2.62 Å) and 1 Tl at 3.16 Å [AgCl₄, with angles of 92, 96, 110 and 142°]", "Ac": "6 Cl (2 at 2.85, 2 at 2.89 and 2 at 2.90 Å) [AcCl₆ octahedron, angles 85 to 95°]", "Cl1": "2 Ac at 2.89 Å (120° apart) and 1 Tl at 3.20 Å", "Cl2": "1 Ag at 2.62 Å, 1 Ac at 2.85 Å and 1 Tl at 3.08 Å", "Cl3": "1 Ag at 2.57 Å, 1 Ac at 2.90 Å and 2 Tl at 3.36 and 3.43 Å"}, "lowest_mixture_of_other_formulas": [{"formula": "TlAcCl4", "space_group": "Pnma", "share_of_atoms": 0.75, "formation_energy_eV_per_atom": -2.4, "structure_is_from": "Alexandria"}, {"formula": "AgCl", "space_group": "Fm-3m", "share_of_atoms": 0.25, "formation_energy_eV_per_atom": -0.673, "structure_is_from": "the Materials Project"}], "energy_above_that_mixture_meV_per_atom": 142}, "notes_on_the_results": {"notes": ["DFT reaches this structure both by itself and after a learned potential has taken the relaxation's first steps. No distortion of lower symmetry was looked for, except any that an order of spins or orbitals brings, so the crystal may be unstable against one.", "The crystal's relaxation moved far from the starting structure.", "Through its 7 Cl, Tl shares edges with 2 Tl, 1 Ag and 2 Ac, and corners with 4 Ag and 4 Ac. Through its 4 Cl, Ag shares an edge with 1 Tl, and corners with 4 Tl and 4 Ac. Through its 6 Cl, Ac shares edges with 2 Tl, and corners with 4 Tl, 4 Ag and 2 Ac (Ac–Cl–Ac 120°).", "No moments survive from a start with parallel spins.", "The band gap is indirect, from Γ to the zone-boundary point k = (0, 1, 0). The least direct gap lies at a point near k = (0.27, 0, −0.32). Here k is in the reciprocal axes of the conventional cell."]}, "run_times": {"relaxation_and_ground_state": ["The learned potential PET-MAD, first guess at the structure, which DFT may not use (16 atoms): 13 s on 4 vCPUs (AMD EPYC).", "Our DFT code, r²SCAN+rVV10 single point, 2 runs (16 atoms, 18 k-points): 60 s and 2.3 min (spin-polarised) on 4 vCPUs (Intel Xeon).", "Our DFT code, r²SCAN+rVV10 single point, 2 runs (16 atoms): 27 s (100 k-points) and 35 s (18 k-points, spin-polarised) on 16 vCPUs (Intel Xeon).", "Our DFT code, r²SCAN+rVV10 relaxation, 3 runs (16 atoms): from 33 s (18 k-points, 2 steps) to 2.7 min (18 k-points, 13 steps) on 16 vCPUs (Intel Xeon), summing to 5.8 min.", "Our DFT code, r²SCAN+rVV10 single point with band energies, 2 runs (16 atoms, 18 k-points): 25 s (bands at 56 k-points) and 30 s (bands at 21 k-points) on 16 vCPUs (Intel Xeon).", "Our DFT code, r²SCAN+rVV10 single point with band energies (16 atoms, 18 k-points, bands at 10 k-points): 70 s on 4 vCPUs (Intel Xeon).", "Our DFT code, r²SCAN+rVV10+SOC single point with band energies, 2 runs (16 atoms, 18 k-points): 2.5 min (bands at 13 k-points) and 10 min (with a search for the band edges over many further k-points) on 16 vCPUs.", "Together these used 5.7 vCPU-hours."]}}